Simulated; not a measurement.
{"formula": "Rb2KOsO4", "space_group": "I4/mmm", "property": "electric field gradients and quadrupole couplings", "method": {"name": "r²SCAN", "program": "dft", "known_error": "These runs use the DFT code's usual PAW data, as the ground state did."}, "notes": ["The gradients are for atoms at rest. Vzz is the tensor's principal value of largest size. A coupling is the size of eQVzz/h, for the isotope's tabulated quadrupole moment Q (Stone, IAEA, INDC(NDS)-0833, 2021).", "Spin–orbit coupling is left out, which can move the gradients at and beside Os. In our tests it moved some heavy elements' by next to nothing, and Bi's in Bi₂Se₃ by over half.", "We haven't compared a gradient at Os with measurement, so the known error doesn't cover it.", "The gradient at Os depends on how its open d shell is filled, which spin–orbit coupling, left out here, can change. In our tests on four salts of Fe with nearly degenerate d orbitals, the splittings were mostly 1.6 to 3 times too large.", "The remaining notes are on the crystal's structure and ground state.", "The magnetic orders were compared without spin–orbit coupling, which is strong on Os, and can change which is lowest.", "r²SCAN can choose the wrong magnetic order, or give one to a crystal that really has none."], "caution": "The crystal's structure or ground state is in some doubt; see the notes after the results.", "structure": {"cell": {"a": 6.399, "c": 7.545}, "sites": [["Rb", "4d", 0, 0.5, 0.25], ["K", "2a", 0, 0, 0], ["Os", "2b", 0, 0, 0.5], ["O", "8h", 0.2969, 0.2969, 0]], "relaxed_in": "r²SCAN", "starting_structure": "a calculated one, made by putting other elements into a structure from the Materials Project or the Crystallography Open Database and relaxing it with the learned potential PET-OMat"}, "values": {"sites": {"Rb": {"Vzz_1e21_V_per_m2": 2.96, "asymmetry": 0.44, "isotope": "87Rb", "quadrupole_coupling_size_MHz": 9.54, "highest_NQR_line_MHz": 4.92}, "K": {"Vzz_1e21_V_per_m2": 4.1, "asymmetry": 0.37, "isotope": "39K", "quadrupole_coupling_size_MHz": 5.98, "highest_NQR_line_MHz": 3.06}, "Os": {"Vzz_1e21_V_per_m2": 64.4, "asymmetry": 0.41, "Vzz_axis": "along c", "isotope": "189Os", "quadrupole_coupling_size_MHz": 1339, "highest_NQR_line_MHz": 688}, "O": {"Vzz_1e21_V_per_m2": 10.1, "asymmetry": 0.21, "isotope": "17O", "quadrupole_coupling_size_MHz": 6.23, "highest_NQR_line_MHz": 1.85}}}, "ground_state": {"method": "r²SCAN", "program": "dft", "energy_above_hull_meV_per_atom": 0, "magnetic_order": "antiferromagnetic", "kind_of_order_is_decided_in_this_method": false}, "notes_on_the_results": {"notes": ["By Löwdin's projections in the DFT code, Os's d orbitals hold 5.89 electrons, and dxy + dx²−y² − (dxz + dyz)/2 − dz² is −0.96, with z along the axis of Vzz. These counts move charge from anions to cations, so they compare only between sites with like neighbours, and to about 0.03 electron. A positive imbalance makes Vzz more positive, but uneven p orbitals, which aren't counted, often outweigh it.", "The gradients are those of the magnetic state, whose order, uneven filling of the orbitals or slight distortion can give a site a gradient or an asymmetry that the structure's symmetry forbids. Where it makes a site's atoms differ, the largest is given. Vzz runs from −2.7 to +10.1 at O. An NQR line leaves out the hyperfine field of that order, which would split it.", "The remaining notes are on the crystal's structure and ground state.", "The magnetic order is undecided, since the lowest states are too close to rank with confidence.", "The gap depends on the order: in r²SCAN and on the same k-points, another state, with a net moment of 1.0 μB per formula unit, has a gap that is 0.10 eV narrower.", "A distortion to a lower symmetry strains the crystal by up to 0.7% and shifts atoms by up to 0.03 Å, which is averaged out in the structure that is given.", "Without a U, the gap in r²SCAN of a compound with moments on an open d shell can be several times too narrow."]}, "run_times": {"this_property": ["r²SCAN single point with electric field gradients (16 atoms, 144 k-points, spin-polarised): 38 s on 4 vCPUs (Intel Xeon).", "r²SCAN single point (16 atoms, 144 k-points, spin-polarised): 34 s on 16 vCPUs (Intel Xeon).", "Together these used 12 vCPU-minutes."]}}